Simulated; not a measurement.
{"title": "H₃PO₄ breaking the Si–O back bond of (*O)₃Si(OH), on α-cristobalite SiO₂(101) with 4.9 single silanols per nm²", "sort": "cleavage of a back bond", "process": "chemical etching, by neutral molecules or atoms in a vacuum, with no ions, light or solvent", "equation": "(*O)₃Si(OH) + H₃PO₄(g) → (*O)₂Si(OH)(OPO(OH)₂) + *OH", "notation": "A star marks an atom that is bound to the rest of the solid, a dot a dangling bond, and (g) one molecule or atom in the gas.", "surface": "α-cristobalite SiO₂(101) with 4.9 single silanols per nm².", "molecules": ["H₃PO₄, phosphoric acid"], "series": [{"series": "A molecule breaks one of a surface atom's bonds (the proton's relay: none; the surface: α-cristobalite SiO₂(101) with 4.9 single silanols per nm²; the site: 1; the bond: to *O (a back bond); the atom's end groups: (OH); the atom's bonds to the solid: 3)", "what_changes": "the etchant", "here": "H₃PO₄"}, {"series": "A molecule breaks one of a surface atom's bonds (the etchant: H₃PO₄; the proton's relay: none; the atom's end groups: (OH); the atom's bonds to the solid: 3; the kind of bond: one to the solid)", "what_changes": "the surface and its site, and where an atom has unlike bonds the one that breaks", "here": "α-cristobalite SiO₂(101) with 4.9 single silanols per nm²; site 1; (*O)₃Si(OH); bond to *O (a back bond)"}, {"series": "A molecule breaks one of a surface atom's bonds (the etchant: H₃PO₄; the proton's relay: none; the surface: α-cristobalite SiO₂(101) with 4.9 single silanols per nm²; the site: 1; the atom's end groups at first: (OH); the kind of bond: one to the solid; the earlier steps' gas: H₂O)", "what_changes": "the number of earlier steps on that atom", "here": "0, (*O)₃Si(OH), bond to *O (a back bond)"}], "method": {"slab": "The slab was cut from the bulk crystal, with two sheets of tetrahedra. Its lowest layers are held at the bulk's places, and their cut bonds are capped with H. Its top was annealed with the learned potential PET-MAD-S 1.6, and r²SCAN+rVV10 then chose among several forms. For this record DFT relaxed all but the 40 held atoms of the slab's 112 (Si₃₂H₁₆O₆₄), in a periodic cell of 12.86 by 12.86 Å at 99° (1.63 nm²) that is 27.5 Å high. The cell's sides and the held atoms' places were set beforehand, with our DFT code, another plane-wave PAW code.", "dft": "Plane-wave PAW DFT in VASP 6.6.1, with a cutoff of 500 eV, the Γ point alone, Gaussian smearing of 0.01 eV and a dipole correction. Each gas is one molecule in a box, at the same cutoff. The PAW datasets are VASP's H_GW, O_GW_new, P_h and Si, whose projectors are applied in real space on slabs. Structures were converged on r²SCAN+rVV10's own forces, to 0.03 eV/Å unless a doubt says otherwise, by our optimiser, in which a learned potential only chooses the next point. Each energy is then a single point from a fresh start, with its total moment held at a whole number. Where a closed shell on a slab had orbitals that polarise easily, or a narrow gap, a start with opposed moments was tried too, and a triplet if that won, if the gap was narrow or, in r²SCAN+rVV10, if one atom had filled and empty levels close together. A molecule with a small gap was tried at other total moments. Other methods began from r²SCAN+rVV10's moments, and on a slab kept an open shell's total. The lowest state is given, and that search can miss a lower one. The values in HSE06-D3(BJ), rev-vdW-DF2 and RPBE are such single points on r²SCAN+rVV10's structures, and not those methods' own minima or saddles. RPBE has no dispersion term, so can put a state that dispersion binds, as it does a large adsorbed molecule, far too high. Short launches in RPBE start each run, seed its spins, and print the charges of r²SCAN+rVV10's orbitals, which they then hold still. Their energies and forces, of which VASP can warn, aren't used. HSE06's exact exchange is on VASP's coarser grid (PRECFOCK = Fast), which by an estimate puts about 1% of such cases off by 0.02 to 0.05 eV, or over 10% of a small value.", "search": "Paths were searched with the potential PET-MAD (PET-MAD-S 1.6, learned from r²SCAN without spin), with D3(BJ) added. From 3 choices of reacting atoms it relaxed 178 poses with the bonds half made, tried to climb from 30 of them to saddles, and drove the bonds from 16 other starts, and found 19 paths, repeats included. 6 of the lowest paths were then tried in DFT. The record gives one that runs downhill from the gas if there is one, and otherwise the lowest, preferring those without side reactions. Each saddle has a negative curvature in DFT, and was followed down on both sides. A lower path, or another reaction altogether, may exist. Any barrier between the gas and the path's start wasn't searched for in DFT. Beside those counts, a second search from 36 new starts, with another learned potential, offered DFT two further paths. The lowest product was also sought by a second search, from new starts.", "clusters": "A value “on a cluster” is the slab's in HSE06-D3(BJ), plus the named method's less HSE06-D3(BJ)'s on H9O8PSi2, which is cut from each structure around the reacting atoms, with H on its 5 cut bonds. A gas is its own cluster. Those runs are PySCF's, all-electron and scalar-relativistic (X2C), with density fitting and no counterpoise correction. The functionals are in x2c-TZVPPall with added diffuse functions, and the VV10 and rVV10 terms are evaluated on densities that were converged without them. CCSD(T) is on restricted Hartree–Fock orbitals in x2c-TZVPPall, with a frozen core, and without the empty natural orbitals that MP2 and HSE06 hardly fill. MP2 adds those orbitals and the step to x2c-QZVPPall with diffuse functions, without extrapolating. Whatever the cluster leaves out, such as most of a molecule's binding by dispersion, stays the hybrid's. As a test of the cut, the change from r²SCAN+rVV10 to HSE06-D3(BJ) in the barrier differs by 0.04 eV between cluster and slab, or 3% of that value. In six steps of deposition, ωB97M-V's values on a cluster lay a mean 0.07 eV (6%) from its values on the whole slab in our DFT code, mostly binding more, and 0.19 eV (25%) for one adsorption.", "zero_point_terms": "They are harmonic, from the vibrations of 15 atoms at and around the reacting bonds, with all the others held. DFT's are from central differences of 0.03 Å, which soften the turning of an X–H, so that a free H₂'s or HF's reads up to about 200i cm⁻¹. "}, "known_errors": ["Where 17 saddles from the same search were set against experiments, mostly for small molecules on silicon and metals, r²SCAN+rVV10's energy from the gas was off by 0.38 eV on average (70% of their mean size), and too low in 16. Against seven measured activation energies of eliminations from silanes, halodisilanes and germanes in the gas, r²SCAN+rVV10 with zero-point terms was off by 0.18 eV on average (8%), and missed our mark on the changes between like reactions (0.28 eV off, or about 100% of their mean size). On those molecules ωB97M-V (7%) and CCSD(T) (5%) met our marks. The highest step of one atom's removal didn't predict the measured activation energies of eight whole etches of Si and SiO₂, and missed our mark. Three of those, all by halogens or their atoms, had a stage for which no path to a stable product was found, and the other five were off by 0.8 eV on average (about 80%). These checks, and any counts of repeated searches, are from calculations in our DFT code, another code. The quickest 26 of 28 steps that were searched afresh in both codes had the same sort of outcome, though in one a search found only a part of the path. Their r²SCAN+rVV10 barriers and other energies differed by a mean 0.018 eV (under 2%), and by at most 0.05 eV but for two reaction energies (0.13 and 0.28 eV), whose searches probably found different products. The other 2 weren't compared.", "In a random 44 steps with a whole barrier, a harder search from another seed moved that by a mean 0.04 eV (3%), and lowered no highest saddle by over 0.05 eV, but in two it found only a barrier 0.3 or 0.5 eV (5 or 48%) higher. Of eight with a partial or stray path, it lowered one by 1.05 eV (75% of those barriers' mean). Of 11 with no barrier, it gave a saddle in one. ", "Energies are electronic ones, extrapolated to no smearing, with no zero-point, thermal or entropy terms and no spin–orbit coupling. They hold for this slab and coverage, and the slab's size wasn't varied for this case."], "reacting_bonds": {"mechanism_searched": "The reacting Si atom gains OPO(OH)₂, and the O atom from which it parts gains H.", "site_and_mechanism": "directly", "bonds_to_form": ["Si81–O114", "O85–H118"], "bonds_to_break": ["O115–H118", "Si81–O85"]}, "outcome": "One saddle was found on the path.", "values": [{"quantity": "barrier", "definition": "The energy of the saddle less that of the adsorbed complex. The path itself starts 0.25 eV above the latter, and no barrier between those two was calculated.", "eV": {"r²SCAN+rVV10": 1.3, "CCSD(T) on a cluster": 1.37, "HSE06-D3(BJ)": 1.34, "rev-vdW-DF2": 1.33, "RPBE": 1.73, "ωB97M-V on a cluster": 1.3}, "agreement": "The slab's 3 methods with dispersion span 0.04 eV, or 3% of r²SCAN+rVV10's value.", "zero_point_term_to_add_eV": {"r²SCAN+rVV10": -0.01}}, {"quantity": "saddle's energy from the gas", "definition": "The energy of the saddle less that of the reactants apart. It's negative where the saddle lies below the gas's level.", "eV": {"r²SCAN+rVV10": -0.05, "CCSD(T) on a cluster": 0.04, "HSE06-D3(BJ)": -0.01, "rev-vdW-DF2": 0.08, "RPBE": 1.1, "ωB97M-V on a cluster": -0.04}, "agreement": "The slab's 3 methods with dispersion disagree on the sign, and span 0.13 eV. RPBE, without dispersion, has the opposite sign to r²SCAN+rVV10. CCSD(T) on a cluster has the opposite sign to r²SCAN+rVV10.", "zero_point_term_to_add_eV": {"r²SCAN+rVV10": 0.06}}, {"quantity": "reverse barrier", "definition": "The energy of the saddle less that of the path's end.", "eV": {"r²SCAN+rVV10": 0.08, "CCSD(T) on a cluster": 0.12, "HSE06-D3(BJ)": 0.1, "rev-vdW-DF2": 0.0, "RPBE": -0.04, "ωB97M-V on a cluster": 0.09}, "agreement": "The slab's 3 methods with dispersion span 0.10 eV. RPBE, without dispersion, has the opposite sign to r²SCAN+rVV10.", "zero_point_term_to_add_eV": {"r²SCAN+rVV10": -0.01}}, {"quantity": "largest rise", "definition": "Each method's own largest rise from one state to a later one, between the reactants and the products, among the states that it calculated. In r²SCAN+rVV10 it's from the adsorbed complex to the saddle.", "eV": {"r²SCAN+rVV10": 1.3, "CCSD(T) on a cluster": 1.37, "HSE06-D3(BJ)": 1.34, "rev-vdW-DF2": 1.33, "RPBE": 1.77, "ωB97M-V on a cluster": 1.3}, "agreement": "The slab's 3 methods with dispersion span 0.04 eV, or 3% of r²SCAN+rVV10's value.", "zero_point_term_to_add_eV": {"r²SCAN+rVV10": -0.01}}, {"quantity": "adsorption energy", "definition": "The energy of the adsorbed complex less that of the reactants apart. It's negative where the gas binds, before it reacts. Only places near the reacting sites were searched.", "eV": {"r²SCAN+rVV10": -1.35, "CCSD(T) on a cluster": -1.33, "HSE06-D3(BJ)": -1.35, "rev-vdW-DF2": -1.24, "RPBE": -0.62, "ωB97M-V on a cluster": -1.34}, "agreement": "The slab's 3 methods with dispersion agree on the sign, and span 0.11 eV, or 8% of r²SCAN+rVV10's value. RPBE, without dispersion, has the same sign as r²SCAN+rVV10.", "zero_point_term_to_add_eV": {"r²SCAN+rVV10": 0.07}}, {"quantity": "reaction energy", "definition": "The energy of the path's end less that of the reactants apart. It's negative where the step releases energy. The product is the minimum in which this path ends, and may not be the lowest.", "eV": {"r²SCAN+rVV10": -0.13, "CCSD(T) on a cluster": -0.08, "HSE06-D3(BJ)": -0.11, "rev-vdW-DF2": 0.08, "RPBE": 1.15, "ωB97M-V on a cluster": -0.13}, "agreement": "The slab's 3 methods with dispersion disagree on the sign, and span 0.21 eV, or 162% of r²SCAN+rVV10's value. RPBE, without dispersion, has the opposite sign to r²SCAN+rVV10.", "zero_point_term_to_add_eV": {"r²SCAN+rVV10": 0.07}}, {"quantity": "reaction energy to the lowest product found", "definition": "The same equation's energy, to the lowest product of a separate search over sites and conformers, which a learned potential proposed and DFT relaxed. No path to that product was calculated. This case's series take this value. Its route or site: directly. In it O57 is bonded to H118 and Si53; Si81 is bonded to O85, O78, O105 and O114; O114 is bonded to P113 and Si81; O115 is bonded to P113; H118 is bonded to O57.", "eV": {"r²SCAN+rVV10": -0.83, "HSE06-D3(BJ)": -0.8, "rev-vdW-DF2": -0.71, "RPBE": 0.08}, "agreement": "The slab's 3 methods with dispersion agree on the sign, and span 0.12 eV, or 14% of r²SCAN+rVV10's value. RPBE, without dispersion, has the opposite sign to r²SCAN+rVV10."}], "rate_constants": {"about": "log₁₀ of rates in s⁻¹ over one saddle at one site, by harmonic transition-state theory. Each takes its method's energies, and r²SCAN+rVV10's quantum vibrations of the atoms that the zero-point terms cover, with those under 50 cm⁻¹ raised to that. The spread is that of the methods with dispersion. It isn't the whole error, since tunnelling, other paths, anharmonic motion and the other atoms' entropy are left out. None is given where a barrier is too low for the theory, or from a molecule that the method binds by under 3kT. They haven't been checked against measurements, and aren't rates of growth or etching.", "tables": [{"of": "From the gas over the saddle. It's for a free site and an ideal gas at 1 Torr, and holds while adsorbed molecules mostly desorb again. None is given where they would mostly fill the site.", "rates": [{"celsius": 250, "log10_per_second": {"r²SCAN+rVV10": -0.9, "CCSD(T) on a cluster": -1.8, "HSE06-D3(BJ)": -1.2, "rev-vdW-DF2": -2.2, "RPBE": -12.0, "ωB97M-V on a cluster": -1.0}, "spread_in_decades": 1.3}, {"celsius": 600, "log10_per_second": {"r²SCAN+rVV10": -0.7, "CCSD(T) on a cluster": -1.3, "HSE06-D3(BJ)": -1.0, "rev-vdW-DF2": -1.5, "RPBE": -7.4, "ωB97M-V on a cluster": -0.8}, "spread_in_decades": 0.8}]}, {"of": "From the adsorbed complex over the saddle. The molecule can desorb instead, so this doesn't rank gases by how readily they react.", "rates": [{"celsius": 25, "log10_per_second": {"r²SCAN+rVV10": -9.7, "CCSD(T) on a cluster": -11.0, "HSE06-D3(BJ)": -10.4, "rev-vdW-DF2": -10.2, "RPBE": -17.0, "ωB97M-V on a cluster": -9.7}, "spread_in_decades": 1.3}, {"celsius": 250, "log10_per_second": {"r²SCAN+rVV10": -0.3, "CCSD(T) on a cluster": -1.1, "HSE06-D3(BJ)": -0.7, "rev-vdW-DF2": -0.6, "RPBE": -4.5, "ωB97M-V on a cluster": -0.3}, "spread_in_decades": 0.8}, {"celsius": 600, "log10_per_second": {"r²SCAN+rVV10": 4.7, "CCSD(T) on a cluster": 4.2, "HSE06-D3(BJ)": 4.4, "rev-vdW-DF2": 4.5, "RPBE": 2.2, "ωB97M-V on a cluster": 4.7}, "spread_in_decades": 0.5}]}, {"of": "Backwards from the path's end over the saddle.", "rates": [{"celsius": 25, "log10_per_second": {"r²SCAN+rVV10": 11.2, "CCSD(T) on a cluster": 10.5, "HSE06-D3(BJ)": 10.8, "rev-vdW-DF2": null, "RPBE": null, "ωB97M-V on a cluster": 11.0}}, {"celsius": 250, "log10_per_second": {"r²SCAN+rVV10": 11.8, "CCSD(T) on a cluster": 11.3, "HSE06-D3(BJ)": 11.5, "rev-vdW-DF2": null, "RPBE": null, "ωB97M-V on a cluster": 11.6}}, {"celsius": 600, "log10_per_second": {"r²SCAN+rVV10": 12.0, "CCSD(T) on a cluster": 11.8, "HSE06-D3(BJ)": 11.9, "rev-vdW-DF2": null, "RPBE": null, "ωB97M-V on a cluster": 12.0}}]}]}, "states": {"about": "All of these are r²SCAN+rVV10's, unless a key names another method. An atom's number is its place in the cell, and a bonded neighbour is any atom within about 1.3 times the sum of the covalent radii, which at a saddle can be a mere contact. Energies count from the surface before the step, with any arriving gas far away. An imaginary wavenumber is from DFT's curvature along a direction that the optimiser's model gave, so its size is roughly a lower limit. Stiff vibrations are the harmonic ones above 1300 cm⁻¹, of the atoms around the reacting bonds alone. A slab's gap and edges are those of the whole thin slab at its k-points, surface states and underside included, so they aren't the material's own. Where a molecule has no bound empty level, its LUMO is a state of its box. The dipole is the whole cell's, and is positive where its positive end is on top. Bader's charges are from VASP's smooth valence density, in basins that critic2 found, and in tests lay up to 0.23 e from those of our DFT code (about 6% of Si's, and 10% of H's). ", "in_order": [{"state": "the surface before the step", "is": "a minimum", "lengths_Å": {"Si81–O85": 1.62}, "stiff_vibrations_per_cm": [3773], "bonded_neighbours_Å": {"Si81": "O85 1.62, O78 1.62, O57 1.62, O105 1.63", "O85": "Si81 1.62, Si61 1.62"}, "bader_charges_e": {"Si81": 3.24, "O85": -1.62}, "gap_eV": {"r²SCAN+rVV10": 6.71, "HSE06-D3(BJ)": 7.75}, "band_edges_from_the_vacuum_eV": {"r²SCAN+rVV10": {"highest_filled": -8.31, "lowest_empty": -1.6}, "HSE06-D3(BJ)": {"highest_filled": -9.2, "lowest_empty": -1.44}}, "dipole_e_Å": -0.1, "angles_deg": {"Si81–O85–Si61": 141}}, {"state": "the arriving gas", "is": "a molecule of PH₃O₄", "lengths_Å": {"O115–H118": 0.96}, "stiff_vibrations_per_cm": [1322, 3795, 3797, 3801], "bonded_neighbours_Å": {"O114": "P113 1.46", "O115": "H118 0.96, P113 1.58", "H118": "O115 0.96"}, "bader_charges_e": {"O114": -1.48, "O115": -1.4, "H118": 0.66}, "homo_lumo_gap_eV": {"r²SCAN+rVV10": 6.86, "HSE06-D3(BJ)": 7.53}}, {"state": "the adsorbed complex", "is": "a minimum off the path, the lowest that was found with the gas whole, which may lie at another site", "energy_eV": -1.35, "lengths_Å": {"O115–H118": 0.99, "H118–O100": 1.66, "O114–H103": 1.67}, "stiff_vibrations_per_cm": [3205, 3410, 3763, 3803], "bonded_neighbours_Å": {"O100": "H104 0.97, Si76 1.64", "H103": "O99 0.99", "O114": "P113 1.49", "O115": "H118 0.99, P113 1.55", "H118": "O115 0.99"}, "bader_charges_e": {"O100": -1.5, "H103": 0.7, "O114": -1.49, "O115": -1.43, "H118": 0.68, "sum over the atoms from the gas": 0.01}, "gap_eV": {"r²SCAN+rVV10": 6.6, "HSE06-D3(BJ)": 7.71}, "dipole_e_Å": 0.03}, {"state": "the path's start", "is": "a minimum", "energy_eV": -1.1, "lengths_Å": {"Si81–O114": 3.51, "O85–H118": 1.87, "O115–H118": 0.98, "Si81–O85": 1.64}}, {"state": "the saddle", "is": "a saddle", "energy_eV": -0.05, "lengths_Å": {"Si81–O114": 1.71, "O85–H118": 0.99, "O115–H118": 1.67, "Si81–O85": 2.28}, "angles_deg": {"O85–Si81–O114": 74, "O115–H118–O85": 162, "Si81–O85–H118": 105}, "stiff_vibrations_per_cm": [1372, 3169, 3448, 3732, 3796], "bonded_neighbours_Å": {"Si81": "O78 1.62, O57 1.64, O105 1.65, O114 1.71, O85 2.28", "O85": "H118 0.99, Si61 1.64, Si81 2.28", "O114": "P113 1.55, Si81 1.71", "O115": "P113 1.49", "H118": "O85 0.99"}, "bader_charges_e": {"Si81": 3.23, "O85": -1.49, "O114": -1.57, "O115": -1.48, "H118": 0.67, "sum over the atoms from the gas": -0.13}, "gap_eV": {"r²SCAN+rVV10": 6.41, "HSE06-D3(BJ)": 7.46}, "dipole_e_Å": 0.19}, {"state": "the path's end", "is": "a minimum", "energy_eV": -0.13, "lengths_Å": {"Si81–O114": 1.66, "O85–H118": 0.98, "O115–H118": 1.81, "Si81–O85": 3.0}, "stiff_vibrations_per_cm": [3400, 3516, 3560, 3795], "bonded_neighbours_Å": {"Si81": "O57 1.61, O78 1.61, O105 1.62, O114 1.66", "O85": "H118 0.98, Si61 1.60", "O114": "P113 1.56, Si81 1.66", "O115": "P113 1.48", "H118": "O85 0.98"}, "bader_charges_e": {"Si81": 3.24, "O85": -1.5, "O114": -1.58, "O115": -1.48, "H118": 0.69, "sum over the atoms from the gas": -0.13}, "gap_eV": {"r²SCAN+rVV10": 6.34, "HSE06-D3(BJ)": 7.35}, "dipole_e_Å": 0.3}]}, "structures": {"about": "Positions in Å of the reacting groups and the atoms that hold them, with the vacuum along +z. The minima and saddles are r²SCAN+rVV10's. The slab is periodic in its plane, so two bonded atoms may be printed a cell apart.", "the path's start": "O57 5.31 11.17 11.56; Si61 7.33 14.07 11.90; O78 3.71 13.09 12.39; Si81 5.03 12.24 12.75; O85 6.26 13.32 12.88; O105 4.79 11.47 14.16; P113 4.28 15.19 15.66; O114 3.39 14.09 15.23; O115 5.74 15.08 15.04; O116 4.54 15.34 17.20; O117 3.79 16.64 15.36; H118 5.84 14.41 14.34; H119 4.89 14.54 17.61; H120 3.25 16.68 14.53", "the saddle": "O57 5.48 11.19 11.89; Si61 7.57 14.00 11.72; O78 3.78 13.08 12.45; Si81 4.77 11.99 13.13; O85 6.62 13.29 12.85; O105 3.95 10.77 13.87; P113 5.07 14.11 15.31; O114 5.06 12.71 14.65; O115 6.25 14.91 14.89; O116 4.94 13.83 16.85; O117 3.70 14.83 15.07; H118 6.67 13.86 13.67; H119 5.54 13.14 17.16; H120 3.67 15.44 14.30", "the path's end": "O57 5.43 11.06 11.94; Si61 7.80 14.01 11.61; O78 3.65 12.86 12.48; Si81 4.61 11.74 13.15; O85 7.25 13.13 12.84; O105 3.83 10.59 13.98; P113 5.25 13.93 15.16; O114 5.30 12.56 14.41; O115 6.42 14.77 14.85; O116 5.08 13.55 16.67; O117 3.86 14.60 14.91; H118 7.20 13.65 13.66; H119 5.83 13.06 17.03; H120 3.81 15.25 14.17"}, "run_times": ["search for the lowest product with the learned potential PET-MAD and D3(BJ) (120 atoms): 778 s on 16 vCPUs (AMD EPYC).", "search for the step's paths with the learned potential PET-MAD and D3(BJ) (120 atoms): 8,644 s on 16 vCPUs (AMD EPYC).", "starts for a second search with the learned potential PET-MAD and D3(BJ) (120 atoms): 302 s on 8 vCPUs (Intel Xeon).", "searches for saddles and their ends with a learned potential, and not DFT (120 atoms): 126 s on one shared H100.", "single points on a second search's paths with the learned potential PET-MAD and D3(BJ) (120 atoms): 219 s on 4 vCPUs (Intel Xeon).", "first guesses at the step's saddles with the learned potential PET-MAD and D3(BJ) (120 atoms): 455 s on 16 vCPUs (AMD EPYC).", "relaxations with a learned potential, and not DFT (120 atoms): 78 s on one shared H100.", "checks of the proposed structures with the learned potential PET-MAD and D3(BJ) (120 atoms): 20 s on 8 vCPUs (AMD EPYC).", "single points of a molecule or a capped cluster in HSE06-D3(BJ), ωB97M-V, r²SCAN+rVV10, in a triple-zeta basis, in PySCF, 2 runs (8 to 12 atoms): 47 to 62 s each on 8 vCPUs (AMD EPYC).", "CCSD(T) of a molecule or a capped cluster in a triple-zeta basis, with MP2 in a quadruple-zeta one, in PySCF, 2 runs (8 to 12 atoms): 45 to 91 s each on 8 vCPUs (AMD EPYC).", "single points of a molecule or a capped cluster in HSE06-D3(BJ), ωB97M-V, r²SCAN+rVV10, in a triple-zeta basis, in PySCF, 3 runs (20 atoms): 131 to 203 s each on 16 vCPUs (AMD EPYC).", "CCSD(T) of a molecule or a capped cluster in a triple-zeta basis, with MP2 in a quadruple-zeta one, in PySCF, 3 runs (20 atoms): 1,998 to 2,579 s each on 16 vCPUs (AMD EPYC, Intel Xeon)."]}